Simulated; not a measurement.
{"title": "A matched pair for the selective deposition of Mo: MoCl₅, with Si(nPr)(OMe)₃ as the inhibitor, on Mo(110) and on hydroxylated Si₃N₄", "precursor": "MoCl₅ [molybdenum pentachloride]", "inhibitor": "Si(nPr)(OMe)₃ [trimethoxy(propyl)silane]", "co-reactant": "H₂ [hydrogen]", "series": ["Selective deposition: MoCl₅ [molybdenum pentachloride], after each inhibitor, on two surfaces. The first is bare Mo(110), and the second is β-Si₃N₄(0001) with 6.0 OH and 6.0 NH per nm²", "Selective deposition: MoCl₅ [molybdenum pentachloride], after Si(nPr)(OMe)₃ [trimethoxy(propyl)silane], on two surfaces. The first is bare Mo(110), and the second is each member in turn"], "method": "Plane-wave PAW DFT, on periodic slabs. Learned potentials quenched any glass and proposed the poses and paths, and r²SCAN+rVV10 refined the lowest, so it gives the structures, bond lengths and charges. The other functionals' energies are single points on those structures, with hybrids only where the slab has a gap. A lower pose or path may exist, and only a few sorts of first reaction were searched. On a layer those were up to three sorts at what is left of the surface, and one attack on the inhibitor.", "known_errors": "Such calculations failed our test of whether they predict a measured selectivity. A kinetic rule, which we fixed beforehand, turned their energies into a call of growth on one surface, on the other, or with no selectivity. It was right for 22 of 50 published cases (44%), where always saying “no selectivity” is right for 25. Of the 25 selective cases it got 6 and had 3 backwards, and it called 9 of the other 25 selective. Where all the functionals agreed it was right for 19 of 38. On 24 further cases it got 11, as does that same guess. This tests the slabs, the energies and that rule together, and says nothing of any one energy's accuracy. The simpler comparisons of rates that are given here weren't tested themselves, and neither they nor the methods' agreement should be read as a forecast of whether or where a film grows. Each surface is one small, ideal patch, which is taken to stay as it is. A rate is that of the most reactive site that was found, however scarce, so a face with few such sites can seem as reactive as one with many. Steps, grain boundaries, dirt, later reactions, the precursor's decomposition in the gas and the growth of nuclei are left out, so a ratio of first steps' rates isn't a film's selectivity. This method's transition states missed our check against measurements: r²SCAN+rVV10 put 18 of 19, mostly of small molecules on silicon and metals, lower against the gas than experiments do, and was off by 0.38 eV on average (76% of their mean size, or 3.7 decades in a rate at 250 °C), and rev-vdW-DF2 by 0.30 eV (59%). A second check judged r²SCAN+rVV10's mean errors by pass marks that we fixed beforehand. Its measurements are mostly of small molecules, and its desorptions mostly of weakly bound ones, near 200 K. The 55 free-energy barriers to desorption from metals were 22% off, mostly too high, which passes, but is no better than guessing one value for all (rev-vdW-DF2 was 30% off, mostly too low, and misses). Without Au and Ag r²SCAN+rVV10's error is 32%, which would miss. The 31 on bare oxides and graphite were 18% off, which passes (rev-vdW-DF2 was 29% off, and misses). The 20 prefactors of desorption were 1.5 decades off, mostly too high, which only just passes, but is no better than guessing one value for all. The 16 free-energy barriers to a first reaction on metals were 26% off, mostly too low, which misses (rev-vdW-DF2 was 26% off, mostly too low, and misses). The 14 free-energy barriers to a layer's decomposition on metals were 51% off, mostly too high, which misses, and is no better than guessing one value for all (rev-vdW-DF2 was 50% off, and misses). The worst was four times too high, in a perfect layer that left its fragments no free site, and 3 more layers gave no value. The 10 chances that a precursor reacts at a collision were 4.2 decades off, too high in 8, which misses, and is no better than guessing one value for all (rev-vdW-DF2 was 4.0 decades off, too high in 8, and misses). About half of those references are our estimates from the dose that saturates a face, whereas the calculation is for its best site. The 12 chances that H₂ or CH₄ reacts at a collision with a metal were 1.6 decades off, too high in 12, which passes (rev-vdW-DF2 was 1.0 decades off, too high in 10, and passes). The 43 full layers' densities were 27% off, which misses. On metals the outcome was right for 42 of 43 molecules that react on heating, and 18 of 27 that leave whole, which misses. Another 5 of its slowest cases hadn't ended. No rate was checked for a precursor of Mo, Ru or Hf, on a native oxide, or for any precursor on a layer. The hydroxylated Si₃N₄ slab isn't in its lowest form. The values here count from the slab as it was prepared, unless they say otherwise.", "definitions": "Energies are electronic ones, in eV, with no zero-point term. A binding energy, a top and a reaction energy count from the surface and the molecule apart, and are negative where they lie lower. A reaction's top is its highest saddle, or what stands in for one, and its products may lie higher still. Its barrier is that top above the whole molecule's bound state, as it's given. No barrier was searched between that state and the gas or a path's start, so the desorption barrier is taken as the binding's size. A reaction's values are those of the site where its path was followed, and its product may lie lower at another. A table of the fastest reaction's rates takes each method's own fastest at each temperature. But on a layer each reaction's way in from the gas was followed too, and gives the top where it's the harder step. A layer's loss counts from the intact layer, with any co-reactant apart. It's that of one of the better-held molecules, so a weaker one may go sooner, and the last ones later. A method that has no value for it is given r²SCAN+rVV10's in the fates. Those and the uptakes are a freshly dosed layer's, before any co-reactant. A star marks what is bound to the surface, and ·H a molecule or ligand that has taken up a hydrogen.", "rates": {"about": "Rates are by transition-state theory, from each named method's energies on r²SCAN+rVV10's structures, with a value for each temperature. The spread is the range of the methods' logarithms. rev-vdW-DF2 and optB88-vdW are close kin, so their agreement shows little. Gases are ideal, with their translation, rigid rotation, symmetry number and spin. Calculated vibrations are r²SCAN+rVV10's harmonic ones, of the whole molecule and of the surface's light atoms that it engages. A small imaginary one counts as real, and any under 50 cm⁻¹ is raised to that. Vibrations from the clean face are r²SCAN+rVV10's harmonic ones for the same sort of state without the inhibitor, so they leave out any entropy that crowding takes. Estimated vibrations come from a rule of ours, which turns a gas's rigid motions into soft vibrations and is fitted to calculated ones, so their prefactors are only typical ones. On 919 calculated states, most of them outside that fit, it misses the free energy's thermal part by 12% on average (about 13-fold in a rate at 280 °C), and by far more with bulky ligands, so it's shifted to match a like calculated state where there is one. Every site is taken to cover 0.2 nm², to match the calculated one, to ignore its neighbours and to trap each molecule that strikes it while it's empty. Desorption follows from that by detailed balance. “At once” marks a constant over kT/h, about 10¹³ s⁻¹, where this theory fails and no spread is given. A reaction's rate is how fast an unreacted site is converted for good, if that were its only reaction. A product can fall back until its by-product leaves, or until a further step uses it up, which is assumed to take a second. Only the time that a site spends unreacted is counted, so a rate can exceed that step's. A reaction with no barrier, whose product lies below the bound molecule, is taken straight from the gas, with no wait as that molecule, so its rate is an upper limit. A layer's group that leaves as a molecule counts as lost only once it's in the gas. An H atom that splits off an arriving molecule on a metal is assumed not to return. The rate includes the wait for a molecule, so it can't exceed the collisions, and methods that all reach that limit may still differ on the barrier. Tunnelling, other conformers and a weakly bound molecule's free gliding are left out, so the spread isn't the whole error. These are single steps on an ideal face, and not rates of growth.", "celsius": [250, 400, 550], "pressures_Pa": {"precursor": 10, "inhibitor": 100, "co-reactant": 100}}, "surfaces": {"Mo(110)": {"is": "bare Mo(110)", "work_function_eV": {"r²SCAN+rVV10": 4.74}}, "hydroxylated Si₃N₄": {"is": "β-Si₃N₄(0001) with 6.0 OH and 6.0 NH per nm²", "note": "The crystal's own narrow channels run straight through the slab, to its held back. Its lowest empty level lies at its back.", "slab's_band_edges_from_the_vacuum_eV": {"r²SCAN+rVV10": {"highest_filled": -6.61, "lowest_empty": -1.92}, "HSE06-D3(BJ)": {"highest_filled": -7.25, "lowest_empty": -2.17}}}}, "precursor_on_the_clean_surfaces": {"Mo(110)": {"cell": "1.12 nm², 64 atoms before the gas, 3×3 k-points and 510 eV", "doubts": ["Some of these results are doubtful; see the notes after them."], "whole_molecule": {"held_by": "4 bonds between its Mo and the face's Mo and 8 bonds between its Cl and the face's Mo", "shortest_distances_Å": {"its Mo to the face's Mo": 2.58, "its Cl to the face's Mo": 2.41}, "its_most_stretched_bond": "Mo–Cl, by 16%", "bader_charge_of_the_bound_molecule_e": -1.8, "binding_energy_eV": {"r²SCAN+rVV10": -6.78, "rev-vdW-DF2": -6.31, "optB88-vdW": -6.23, "spread": "0.55 eV (8%)"}, "vibrations": "calculated", "desorption": {"log10_prefactor_per_second_at_400_C": 17.4, "log10_rate_constant_per_second": {"r²SCAN+rVV10": [-46.6, -32.3, -23.3], "rev-vdW-DF2": [-42.0, -28.8, -20.4], "optB88-vdW": [-41.3, -28.2, -19.9], "spread": [5.3, 4.1, 3.4]}}}, "fastest_reaction_by_r²SCAN+rVV10_at_400_C": {"equation": "MoCl₅ → MoCl₄* + Cl*", "doubts": ["Some of these results are doubtful; see the notes after them."], "sort": "scission of its Mo–Cl bond", "bader_charge_of_the_gas's_atoms_at_its_end_e": -2.19, "reaction_energy_eV": {"r²SCAN+rVV10": -7.56, "rev-vdW-DF2": -6.98, "optB88-vdW": -6.85, "spread": "0.71 eV (9%)"}, "vibrations": "calculated", "notes_on_the_results": {"doubts": ["No barrier was found on the path to its product, so its rate is an upper limit."]}}, "log10_rate_of_the_fastest_reaction_per_site_per_second": {"r²SCAN+rVV10": [4.1, 4.1, 4.0], "rev-vdW-DF2": [4.1, 4.1, 4.0], "optB88-vdW": [4.1, 4.1, 4.0], "spread": [0.0, 0.0, 0.0]}, "notes_on_the_results": {"doubts": ["The search for poses also met a reacted state (MoCl₅ → MoCl₃* + Cl* + Cl*) at about -7.7 eV in r²SCAN+rVV10, below the bound molecule and every product on the surface that is given. No path to it is given, so the molecule may be held more firmly than these values and rates suggest."]}}, "hydroxylated Si₃N₄": {"cell": "1.50 nm², 150 atoms before the gas, 1×1 k-points and 540 eV", "doubts": ["Some of these results are doubtful; see the notes after them."], "whole_molecule": {"held_by": "1 bond between its Mo and the face's O and 5 hydrogen bonds between its Cl and the face's H", "shortest_distances_Å": {"its Mo to the face's O": 1.87, "its Cl to the face's H": 2.06}, "its_most_stretched_bond": "Mo–Cl, by 9%", "bader_charge_of_the_bound_molecule_e": -0.36, "binding_energy_eV": {"r²SCAN+rVV10": -1.74, "rev-vdW-DF2": -1.49, "optB88-vdW": -1.75, "HSE06-D3(BJ)": -1.89, "spread": "0.40 eV (23%)"}, "vibrations": "calculated", "desorption": {"log10_prefactor_per_second_at_400_C": 18.0, "log10_rate_constant_per_second": {"r²SCAN+rVV10": [2.3, 5.9, 8.1], "rev-vdW-DF2": [4.8, 7.8, 9.6], "optB88-vdW": [2.3, 5.8, 8.0], "HSE06-D3(BJ)": [1.0, 4.8, 7.2], "spread": [3.8, 3.0, 2.4]}}}, "fastest_reaction_by_r²SCAN+rVV10_at_400_C": {"equation": "O–H* + MoCl₅ → O–MoCl₄* + HCl", "doubts": ["Its top is the highest structure on the lowest way through all that DFT's search calculated, and may be no true saddle.", "Some of these results are doubtful; see the notes after them."], "sort": "exchange of its Cl with the face's O–H", "lengths_at_its_top_Å": {"O–H, parting": 3.96, "H–Cl, forming": 1.48, "Mo–O, forming": 1.82}, "barrier_eV": {"r²SCAN+rVV10": 1.44, "rev-vdW-DF2": 1.31, "optB88-vdW": 1.37, "HSE06-D3(BJ)": 1.41, "spread": "0.13 eV (9%)"}, "top_eV": {"r²SCAN+rVV10": -0.3, "rev-vdW-DF2": -0.18, "optB88-vdW": -0.38, "HSE06-D3(BJ)": -0.48, "spread": "0.30 eV (100%)"}, "reaction_energy_with_the_by_product_in_the_gas_eV": {"r²SCAN+rVV10": -0.41, "rev-vdW-DF2": -0.28, "optB88-vdW": -0.49, "HSE06-D3(BJ)": -0.63, "spread": "0.35 eV (85%)"}, "desorption_barrier_of_the_by_product_eV": {"r²SCAN+rVV10": 0.38, "rev-vdW-DF2": 0.35, "optB88-vdW": 0.4, "HSE06-D3(BJ)": 0.4, "spread": "0.05 eV (13%)"}, "vibrations": "calculated", "log10_prefactor_per_second_at_400_C": 13.7, "notes_on_the_results": {"doubts": ["An approximate top stands in for its transition state, so its rate is rough."]}}, "log10_rate_of_the_fastest_reaction_per_site_per_second": {"r²SCAN+rVV10": [1.8, 2.7, 2.1], "rev-vdW-DF2": [2.3, 1.8, 1.4], "optB88-vdW": [2.5, 3.2, 2.6], "HSE06-D3(BJ)": [2.1, 3.7, 3.1], "spread": [0.7, 1.9, 1.7]}, "notes_on_the_results": {"doubts": ["2 of the face's protons moved to, or well towards, another atom under the bound molecule. The binding includes that, and no barrier to it was searched for."]}}}, "inhibitor_on_the_clean_surfaces": {"Mo(110)": {"cell": "1.12 nm², 64 atoms before the gas, 3×3 k-points and 540 eV", "doubts": ["Some of these results are doubtful; see the notes after them."], "whole_molecule": {"held_by": "2 bonds between its Si and the face's Mo and 4 bonds between its O and the face's Mo", "shortest_distances_Å": {"its Si to the face's Mo": 2.6, "its O to the face's Mo": 2.15}, "its_most_stretched_bond": "Si–O, by 22%", "bader_charge_of_the_bound_molecule_e": -0.93, "binding_energy_eV": {"r²SCAN+rVV10": -2.03, "rev-vdW-DF2": -1.76, "optB88-vdW": -1.78, "spread": "0.27 eV (13%)"}, "vibrations": "calculated", "desorption": {"log10_prefactor_per_second_at_400_C": 21.2, "log10_rate_constant_per_second": {"r²SCAN+rVV10": [2.4, 6.6, 9.3], "rev-vdW-DF2": [5.0, 8.6, 10.9], "optB88-vdW": [4.8, 8.5, 10.8], "spread": [2.6, 2.0, 1.6]}}}, "fastest_reaction_by_r²SCAN+rVV10_at_400_C": {"equation": "Si(nPr)(OMe)₃ → SiC₅H₁₃O₂* + CH₂O* + H*, in which further bonds part too", "doubts": ["Some of these results are doubtful; see the notes after them."], "sort": "scission of one of its C–H bonds", "lengths_at_its_top_Å": {"C–H, parting": 1.49}, "bader_charge_of_the_gas's_atoms_at_its_end_e": -1.97, "barrier_eV": {"r²SCAN+rVV10": 0.44, "rev-vdW-DF2": 0.41, "optB88-vdW": 0.47, "spread": "0.06 eV (14%)"}, "top_eV": {"r²SCAN+rVV10": -1.59, "rev-vdW-DF2": -1.36, "optB88-vdW": -1.31, "spread": "0.28 eV (18%)"}, "reaction_energy_eV": {"r²SCAN+rVV10": -3.41, "rev-vdW-DF2": -3.03, "optB88-vdW": -2.95, "spread": "0.46 eV (13%)"}, "vibrations": "calculated and estimated", "log10_prefactor_per_second_at_400_C": 13.3, "notes_on_the_results": {"doubts": ["Bonds other than its own changed too, and the energies include that.", "Its reaction energy is that of a lower form of the product, to which no way was calculated."]}}, "other_reactions": [{"equation": "Si(nPr)(OMe)₃ → Si(nPr)(OMe)₂* + OMe*", "doubts": ["Some of these results are doubtful; see the notes after them."], "r²SCAN+rVV10": {"top_eV": -2.22, "reaction_energy_eV": -3.01}, "notes_on_the_results": {"doubts": ["Another proposed path, which might be lower, came to nothing in DFT.", "Its reaction energy is that of a lower form of the product, to which no way was calculated."]}}], "notes_on_the_results": {"doubts": ["The bound molecule has a bond far longer than in the gas (Si–O, by 22%), so it's only loosely called whole."]}}, "hydroxylated Si₃N₄": {"cell": "1.50 nm², 150 atoms before the gas, 1×1 k-points and 540 eV", "whole_molecule": {"held_by": "2 hydrogen bonds between its O and the face's H", "shortest_distances_Å": {"its O to the face's H": 1.72}, "bader_charge_of_the_bound_molecule_e": 0.06, "binding_energy_eV": {"r²SCAN+rVV10": -1.06, "rev-vdW-DF2": -0.94, "optB88-vdW": -1.23, "HSE06-D3(BJ)": -1.05, "ωB97M-V": -1.13, "spread": "0.29 eV (27%)"}, "vibrations": "calculated", "desorption": {"log10_prefactor_per_second_at_400_C": 19.2, "log10_rate_constant_per_second": {"r²SCAN+rVV10": [10.2, 12.2, "at once"], "rev-vdW-DF2": [11.4, "at once", "at once"], "optB88-vdW": [8.7, 11.0, 12.5], "HSE06-D3(BJ)": [10.4, 12.4, "at once"], "ωB97M-V": [9.6, 11.8, 13.1], "spread": [2.7, null, null]}}}, "fastest_reaction_by_r²SCAN+rVV10_at_400_C": {"equation": "O–H* + Si(nPr)(OMe)₃ → O–Si(nPr)(OMe)₂* + MeOH", "doubts": ["Some of these results are doubtful; see the notes after them."], "sort": "exchange of its OMe with the face's O–H", "lengths_at_its_top_Å": {"O–H, parting": 1.39, "Si–O, parting": 1.77, "H–O, forming": 1.07, "Si–O, forming": 2.12}, "barrier_eV": {"r²SCAN+rVV10": 1.2, "rev-vdW-DF2": 1.16, "optB88-vdW": 1.21, "HSE06-D3(BJ)": 1.21, "ωB97M-V": 1.23, "spread": "0.07 eV (6%)"}, "top_eV": {"r²SCAN+rVV10": 0.13, "rev-vdW-DF2": 0.22, "optB88-vdW": -0.01, "HSE06-D3(BJ)": 0.17, "ωB97M-V": 0.11, "spread": "0.23 eV (177%)"}, "reaction_energy_with_the_by_product_in_the_gas_eV": {"r²SCAN+rVV10": -0.72, "rev-vdW-DF2": -0.63, "optB88-vdW": -0.84, "HSE06-D3(BJ)": -0.83, "ωB97M-V": -0.82, "spread": "0.21 eV (29%)"}, "the_same_with_the_product_settled_to_a_lower_form_which_the_rates_do_not_use_eV": {"r²SCAN+rVV10": -0.86, "rev-vdW-DF2": -0.72, "optB88-vdW": -0.97, "HSE06-D3(BJ)": -0.93, "ωB97M-V": -0.99, "spread": "0.27 eV (31%)"}, "desorption_barrier_of_the_by_product_eV": {"r²SCAN+rVV10": 0.62, "rev-vdW-DF2": 0.52, "optB88-vdW": 0.63, "HSE06-D3(BJ)": 0.52, "ωB97M-V": 0.62, "spread": "0.11 eV (18%)"}, "vibrations": "calculated", "log10_prefactor_per_second_at_400_C": 11.6, "notes_on_the_results": {"doubts": ["Another proposed path, which might be lower, came to nothing in DFT."]}}, "other_reactions": [{"equation": "N–H* + Si(nPr)(OMe)₃ → N–Si(nPr)(OMe)₂* + MeOH", "no_result": "DFT followed it, but its top, its product or its rate was unsound, so its values are left out. As calculated it wasn't clearly faster than those that are given, though it might be."}]}}, "inhibitor_layers": {"Mo(110)": {"form": "a layer of SiC₅H₁₃O₂ and CH₂O from Si(nPr)(OMe)₃, held by Si–Mo and O–Mo bonds (Si(nPr)(OMe)₃ → SiC₅H₁₃O₂* + CH₂O* + ½ H₂)", "doubts": ["Some of these results are doubtful; see the notes after them."], "molecules_in_the_cell": 3, "molecules_per_nm2": 2.0, "height_Å": 6.0, "bonds_to_the_face_of_its_largest_fragment": {"Si–Mo": {"for_each_molecule": 1.0, "mean_Å": 2.5}, "O–Mo": {"for_each_molecule": 1.7, "mean_Å": 2.25}}, "share_of_the_face_hidden_from_above": 0.97, "widest_opening_from_above_Å": 0.8, "widest_opening_with_one_missing_Å": 4.0, "energy_of_adding_the_first_eV": {"r²SCAN+rVV10": -2.9, "rev-vdW-DF2": -2.66, "optB88-vdW": -2.62, "spread": "0.28 eV (10%)"}, "loss_by_heat": {"equation": "C₅H₁₃O₂Si* → C₃H₇* + C₂H₆O₂Si*", "doubts": ["Some of these results are doubtful; see the notes after them."], "top_eV": {"r²SCAN+rVV10": 0.88, "rev-vdW-DF2": 0.86, "optB88-vdW": 0.97, "spread": "0.11 eV (12%)"}, "reaction_energy_eV": {"r²SCAN+rVV10": 0.28, "rev-vdW-DF2": 0.32, "optB88-vdW": 0.47, "spread": "0.19 eV (68%)"}, "vibrations": "calculated and estimated", "log10_rate_of_crossing_its_top_per_molecule_per_second": {"r²SCAN+rVV10": [5.1, 6.9, 8.1], "rev-vdW-DF2": [5.3, 7.1, 8.2], "optB88-vdW": [4.3, 6.2, 7.5], "spread": [1.0, 0.9, 0.7]}, "notes_on_the_results": {"doubts": ["By r²SCAN+rVV10 at 400 °C its product mostly falls back, so its rate of crossing is an upper limit on its decomposing by this path.", "A stretch of its way has no located saddle, and a higher one may lie there.", "In C₅H₁₃O₂Si* → C₃H₇* + C₂H₆O₂Si* nothing was followed to the gas. Its products lie where the path ended, which may be far above their lowest places. So the molecule may decompose nearly as fast as it crosses that top.", "Its molecules also rest on the face by a fully bonded N, O or S. Scissions at that atom weren't searched, so the layer may go far sooner than this."]}}, "loss_by_H₂": {"equation": "C₅H₁₃O₂Si* + H₂ → C₅H₁₄O₂Si + H*", "doubts": ["An estimate of a top's vibrations is raised by 0.07 eV at 500 K, which is the median excess of the calculated ones in like losses.", "Some of these results are doubtful; see the notes after them."], "top_eV": {"r²SCAN+rVV10": 0.94, "rev-vdW-DF2": 0.93, "optB88-vdW": 0.92, "spread": "0.02 eV (2%)"}, "reaction_energy_with_the_by_product_in_the_gas_eV": {"r²SCAN+rVV10": 1.07, "rev-vdW-DF2": 1.0, "optB88-vdW": 1.25, "spread": "0.25 eV (23%)"}, "vibrations": "calculated and estimated", "log10_rate_per_molecule_per_second": {"r²SCAN+rVV10": [-6.3, -3.9, -2.4], "rev-vdW-DF2": [-6.1, -3.8, -2.3], "optB88-vdW": [-6.0, -3.7, -2.2], "spread": [0.3, 0.2, 0.2]}, "notes_on_the_results": {"doubts": ["Its top has no imaginary vibration among the atoms that were moved, so it's very flat, or needs more of the face to move.", "Its saddle is very loose, or another motion's.", "A path with a saddle 1.15 eV lower was passed over, for its poorer product or its other stages.", "The layer is crowded, in that its weakest molecule gains 1.0 eV less than a lone one in r²SCAN+rVV10. Any one molecule's loss can relieve that, so a fast loss may only thin the layer."]}}, "notes_on_the_results": {"doubts": ["A lone molecule's first product reacted further as DFT relaxed it, and the layer is of what it became. In a crowded layer that might not happen.", "The program warned of the cell with 4 molecules (density in vacuum)."]}}, "hydroxylated Si₃N₄": {"form": "a layer of SiC₅H₁₃O₂ from Si(nPr)(OMe)₃, held by Si–O bonds, in place of some of the face's H (Si(nPr)(OMe)₃ + H* → SiC₅H₁₃O₂* + CH₄O)", "molecules_in_the_cell": 3, "molecules_per_nm2": 2.0, "height_Å": 4.2, "bonds_to_the_face": {"Si–O": {"for_each_molecule": 1.0, "mean_Å": 1.62}}, "hydrogen_bonds": {"the face's N–H to its O": {"for_each_molecule": 0.7, "mean_Å": 2.17}, "the face's O–H to its O": {"for_each_molecule": 0.7, "mean_Å": 1.97}}, "share_of_the_face_hidden_from_above": 0.93, "widest_opening_from_above_Å": 1.1, "widest_opening_with_one_missing_Å": 5.3, "face's_protons_left_in_the_cell": {"N–H": 9, "O–H": 6}, "energy_of_adding_the_first_eV": {"r²SCAN+rVV10": -0.86, "rev-vdW-DF2": -0.72, "optB88-vdW": -0.98, "HSE06-D3(BJ)": -0.93, "ωB97M-V": -0.99, "spread": "0.27 eV (31%)"}, "notes_on_the_results": {"doubts": ["By r²SCAN+rVV10 this form wouldn't be taken up in 100 s at 100 Pa and then stay for a second, between 100 and 300 °C, so the layer may not form."]}}}, "precursor_on_a_full_layer": {"Mo(110)": {"note": "These take the layer as given, though r²SCAN+rVV10 doesn't show it to stay at 250 or 400 or 550 °C.", "cell": "1.54 nm², with 163 atoms in the slab and its layer, 2×2 k-points and a cutoff of 540 eV", "doubts": ["Some of these results are doubtful; see the notes after them."], "not_searched": ["No further reaction was searched, since in the learned potential the precursor reacts freely with the face itself."], "whole_molecule": {"held_by": "the charge that it has traded with the surface, with no bond or hydrogen bond, going by distances", "shortest_distances_Å": {"its Cl to an inhibitor's C": 3.07}, "height_of_its_Mo_above_the_undisturbed_layer's_highest_heavy_atom_Å": 1.0, "bader_charge_of_the_bound_molecule_e": -0.87, "binding_energy_eV": {"r²SCAN+rVV10": -2.21, "rev-vdW-DF2": -1.77, "optB88-vdW": -2.07, "spread": "0.44 eV (20%)"}, "vibrations": "estimated", "desorption": {"log10_prefactor_per_second_at_400_C": 16.8, "log10_rate_constant_per_second": {"r²SCAN+rVV10": [-3.1, 1.4, 4.2], "rev-vdW-DF2": [1.1, 4.7, 6.9], "optB88-vdW": [-1.7, 2.4, 5.0], "spread": [4.2, 3.3, 2.7]}}}, "fastest_reaction_by_r²SCAN+rVV10_at_400_C": {"equation": "MoCl₅ → MoCl₄* + Cl*", "doubts": ["Some of these results are doubtful; see the notes after them."], "sort": "scission of its Mo–Cl bond", "reaction_energy_eV": {"r²SCAN+rVV10": -4.13, "rev-vdW-DF2": -3.59, "optB88-vdW": -3.53, "spread": "0.60 eV (15%)"}, "vibrations": "from the clean face and estimated", "notes_on_the_results": {"doubts": ["No barrier was found on the path to its product, so its rate is an upper limit.", "That nothing hinders its way from the gas is the learned potential's finding alone.", "The search moved inhibitors by up to 2.9 Å across the face, and the energies include that. No barrier to those moves was calculated, so the layer may block more than this shows."]}}, "log10_rate_of_the_fastest_reaction_per_site_per_second": {"r²SCAN+rVV10": [4.1, 4.1, 4.0], "rev-vdW-DF2": [4.1, 4.1, 4.0], "optB88-vdW": [4.1, 4.1, 4.0], "spread": [0.0, 0.0, 0.0]}, "notes_on_the_results": {"doubts": ["The bound precursor is partly or wholly an ion, with no bond to the face or the layer. Such ions repel, so this binding holds only for about one to a cell, and doesn't show that they would fill the sites. No hybrid checked that transfer of charge, which semilocal functionals tend to overstate."]}}, "hydroxylated Si₃N₄": "It wasn't calculated, since this layer isn't shown to stay at any of these temperatures, by any of the methods."}, "precursor_on_a_layer_with_one_molecule_missing": {"Mo(110)": {"note": "These take the layer as given, though r²SCAN+rVV10 doesn't show it to stay at 250 or 400 or 550 °C.", "cell": "1.54 nm², with 138 atoms in the slab and its layer, 2×2 k-points and a cutoff of 540 eV", "doubts": ["Some of these results are doubtful; see the notes after them."], "not_searched": ["No further reaction was searched, since in the learned potential the precursor reacts freely with the face itself."], "whole_molecule": {"held_by": "bonding of its Mo to the face's Mo and bonding of its Cl to the face's Mo", "shortest_distances_Å": {"its Mo to the face's Mo": 2.53}, "height_of_its_Mo_above_the_undisturbed_layer's_highest_heavy_atom_Å": -3.2, "bader_charge_of_the_bound_molecule_e": -2.09, "binding_energy_eV": {"r²SCAN+rVV10": -7.05, "rev-vdW-DF2": -6.55, "optB88-vdW": -6.53, "spread": "0.52 eV (7%)"}, "vibrations": "estimated", "desorption": {"log10_prefactor_per_second_at_400_C": 18.1, "log10_rate_constant_per_second": {"r²SCAN+rVV10": [-48.5, -33.7, -24.3], "rev-vdW-DF2": [-43.8, -30.0, -21.2], "optB88-vdW": [-43.6, -29.8, -21.1], "spread": [4.9, 3.9, 3.2]}}}, "fastest_reaction_by_r²SCAN+rVV10_at_400_C": {"equation": "MoCl₅ → its products* (Mo–Cl parted)", "doubts": ["Some of these results are doubtful; see the notes after them."], "sort": "the reaction of a pose as DFT relaxed it", "reaction_energy_eV": {"r²SCAN+rVV10": -7.41, "rev-vdW-DF2": -6.87, "optB88-vdW": -6.8, "spread": "0.61 eV (8%)"}, "vibrations": "estimated", "notes_on_the_results": {"doubts": ["No barrier was found on the path to its product, so its rate is an upper limit.", "That nothing hinders its way from the gas is the learned potential's finding alone."]}}, "log10_rate_of_the_fastest_reaction_per_site_per_second": {"r²SCAN+rVV10": [4.1, 4.1, 4.0], "rev-vdW-DF2": [4.1, 4.1, 4.0], "optB88-vdW": [4.1, 4.1, 4.0], "spread": [0.0, 0.0, 0.0]}, "other_reactions": [{"equation": "MoCl₅ → MoCl₄* + Cl*", "r²SCAN+rVV10": {"top_eV": -6.91, "reaction_energy_eV": -7.22}, "notes_on_the_results": {"doubts": ["At 400 °C its product mostly falls back."]}}], "notes_on_the_results": {"doubts": ["The search took the layer to a lower form. Relaxed alone in r²SCAN+rVV10, it lies 0.23 eV lower for the bound precursor, and that energy counts from it. No barrier to the layer's change was calculated."]}}, "hydroxylated Si₃N₄": "It wasn't calculated, since this layer isn't shown to stay at any of these temperatures, by any of the methods."}, "comparison": {"about": "These are calculated steps on ideal slabs, and no forecast of whether or where a film grows, even where the methods agree. A rule that we built on such steps called 22 of 50 published cases of selective deposition rightly (44%), where always saying “no selectivity” gets 25. What follows comes from the same states as the rates above. The precursor's uptake is how often an empty site gains it for at least a second. Where the bound molecule stays that long, every collision is assumed to count, less any that a calculated saddle before that state turns back. Otherwise it's the collisions times the chance of its likeliest reaction that leaves its central atom there. It has a range where a product can fall back or carry that atom off, or where the whole molecule, if it ignored its neighbours, would fill most sites but leaves within a second, as the further step that uses that state up takes a second or no time. Where r²SCAN+rVV10 has a by-product leave within that second, its calculated exit is the further step, and gives no range. By our own criterion the inhibitor stays where a lone molecule takes the layer's form within 100 s at 100 Pa, and then can't return to the gas within a second. A form that loses an H to a metal, or an acidic one to a bare metallic nitride's N or a metal's adsorbed O (whose hop to the metal is assumed), stays instead unless it's over 0.2 eV uphill in free energy, with that H adsorbed or gone as H₂ at 0.1 Pa, and always where we lack the H's energy. The layer is then taken to be complete, unless heat removes one of its molecules, or takes one over the top of a scission on a metal (other than a β hydrogen's), within a second, which may only thin it, and the precursor then has no rate. Nor has it where a form that wouldn't last crosses such a top, or loses one of two fragments other than H, sooner than it returns to the gas. Otherwise, where no form stays the surface is taken to be clean, though a few molecules may still break there, and where only another form does, whose layer wasn't calculated, the precursor has no rate. A layer is full by our own cut-off on what a further molecule gains, and a missing molecule's site is as it was before the inhibitor came. Further bonds, cross-links and reactions of a molecule's leftover ligands are left out, and only a few sorts of loss were searched. A form that has given off a by-product is assumed not to return, though on a hydroxylated oxide it might, by taking a neighbouring OH's proton.", "the_inhibitor's_fate": {"Mo(110)": {"note": "These leave out a possible way of decomposing, which wasn't searched.", "r²SCAN+rVV10": ["thins or decomposes", "thins or decomposes", "thins or decomposes"], "rev-vdW-DF2": ["thins or decomposes", "thins or decomposes", "thins or decomposes"], "optB88-vdW": ["thins or decomposes", "thins or decomposes", "thins or decomposes"]}, "hydroxylated Si₃N₄": {"r²SCAN+rVV10": ["reacts too slowly to stay", "reacts too slowly to stay", "reacts too slowly to stay"], "rev-vdW-DF2": ["reacts too slowly to stay", "reacts too slowly to stay", "reacts too slowly to stay"], "optB88-vdW": ["reacts too slowly to stay", "reacts too slowly to stay", "reacts too slowly to stay"], "HSE06-D3(BJ)": ["reacts too slowly to stay", "reacts too slowly to stay", "reacts too slowly to stay"], "ωB97M-V": ["reacts too slowly to stay", "reacts too slowly to stay", "reacts too slowly to stay"]}}, "log10_of_the_precursor's_uptake_on_Mo(110)_over_that_on_hydroxylated Si₃N₄": {"without the inhibitor": {"r²SCAN+rVV10": [0.6, 1.4, 1.9], "rev-vdW-DF2": [1.7, 2.3, 2.7], "optB88-vdW": [0.2, 0.9, 1.5], "spread": [1.5, 1.4, 1.2]}}, "at_400_C": {"the inhibitor": "By r²SCAN+rVV10, on Mo(110) the inhibitor thins or decomposes, and on hydroxylated Si₃N₄ it reacts too slowly to stay. On Mo(110) heat breaks up a better-held molecule of the layer in very roughly 10^-7 s (C₅H₁₃O₂Si* → C₃H₇* + C₂H₆O₂Si*, +0.3 eV), though its fragments may rejoin. What that leaves can differ from the calculated gap. On Mo(110) the layer is of what a lone molecule went on to become (Si(nPr)(OMe)₃ → SiC₅H₁₃O₂* + CH₂O* + ½ H₂) after scission of one of its C–H bonds, which might not happen in a crowd. On hydroxylated Si₃N₄ the inhibitor would react in about 10^4.0 s, so a longer dose or a slightly lower barrier would leave some of it.", "without the inhibitor": "By r²SCAN+rVV10, on Mo(110) the precursor binds by 6.8 eV and stays, and is assumed to be taken up at every collision, which is an upper limit, as any barrier on its way in is left out. On hydroxylated Si₃N₄ the precursor is taken up by reacting (O–H* + MoCl₅ → O–MoCl₄* + HCl), at very roughly 10^3 s⁻¹. On hydroxylated Si₃N₄ the top is approximate, so the rate is rough. Its calculated uptake is at least tenfold faster on Mo(110) by r²SCAN+rVV10 and rev-vdW-DF2, but within tenfold on the two by optB88-vdW. It's over 1 s⁻¹ on both by all 3 methods."}}, "run_times": {"about": "Measured hours of all the calculations that this pair draws on, most of which other records share. A card is a GPU.", "programs": ["dft", "dft", "PET-MAD-S 1.6.0", "simple-dftd3 1.7"], "r²SCAN+rVV10": {"core_hours": 2097.24, "card_hours": 0.33}, "rev-vdW-DF2": {"core_hours": 172.18}, "optB88-vdW": {"core_hours": 152.87}, "HSE06-D3(BJ)": {"core_hours": 9.3, "card_hours": 0.13}, "ωB97M-V": {"core_hours": 12.21, "card_hours": 0.18}, "searches, and other runs": {"core_hours": 444.99, "card_hours": 0.29}}}